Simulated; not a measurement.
{"formula": "Zn7Mo6O24", "space_group": "P-1", "property": "magnetic ground state among collinear orders", "method": {"name": "r²SCAN+U (U = 2.7 eV on Mo)", "program": "dft", "known_error": "On oxides and halides with a U in our tests, it told rightly whether a magnet has a net moment or is an antiferromagnet in 158 of 184, missed measured ordered moments by 0.3 μB on average, and gave an order to 10 of 11 that really have none. Its competing phases and elements may have used one too. Put on one zero, their energies agreed within 0.13 meV per atom in nine of ten, but about one magnetic run in fifty ended in another state."}, "notes": ["The moments are spins alone, and a site's is that within a sphere whose radius is about 0.4 of its atom's shortest bond. That holds only a third to three quarters of a 4d or 5d ion's spin.", "A label such as Mo1 counts that element's sites, in the structure's order.", "The gap in r²SCAN+U may be too narrow, but a U on Mo or W can also open a gap in a crystal that is really a metal.", "A U can give moments to a compound with one d electron that really has none, as it does the metal SrVO₃, and VO₂, whose ions really pair."], "caution": "Some of these results are doubtful; see the notes after them.", "values": {"magnetic_order": "antiferromagnetic", "kind_of_order_is_decided_in_this_method": true, "net_moment_μB_per_formula_unit": 0.0, "site_moments_μB": {"Mo1": [0.43, -0.43], "O4": [0.03, -0.03]}, "list_of_orders": [{"order": "the ground state's order (spins opposed in all of the Mo1–Mo1 pairs at 4.21 Å, all at 6.28 Å, all at 6.34 Å and all at 7.17 Å)", "energy_meV_per_magnetic_atom": -7.3}, {"order": "spins opposed in all of the Mo1–Mo1 pairs at 4.21 Å, all at 6.28 Å, all at 6.34 Å and none at 7.17 Å", "energy_meV_per_magnetic_atom": -7.2}, {"order": "spins opposed in all of the Mo1–Mo1 pairs at 4.21 Å, none at 6.28 Å, all at 6.34 Å and all at 7.17 Å", "energy_meV_per_magnetic_atom": -6.0}, {"order": "spins opposed in all of the Mo1–Mo1 pairs at 4.21 Å, none at 6.28 Å, all at 6.34 Å and none at 7.17 Å", "energy_meV_per_magnetic_atom": -5.9}, {"order": "parallel spins", "energy_meV_per_magnetic_atom": 0}]}, "structure": {"cell": {"a": 6.99, "b": 8.171, "c": 9.907, "alpha": 103.95, "beta": 105.17, "gamma": 100.94}, "sites": [["Zn", "1a", 0, 0, 0], ["Zn", "2i", 0.0424, 0.6966, 0.5091], ["Zn", "2i", 0.2673, 0.7769, 0.2766], ["Zn", "2i", 0.3854, 0.4517, 0.1057], ["Mo", "2i", 0.0971, 0.5935, 0.8418], ["Mo", "2i", 0.227, 0.149, 0.7726], ["Mo", "2i", 0.4088, 0.226, 0.3849], ["O", "2i", 0.0182, 0.2213, 0.6783], ["O", "2i", 0.0599, 0.55, 0.6454], ["O", "2i", 0.1121, 0.8086, 0.9502], ["O", "2i", 0.1477, 0.536, 0.1484], ["O", "2i", 0.1767, 0.9269, 0.6841], ["O", "2i", 0.229, 0.1772, 0.9578], ["O", "2i", 0.2408, 0.2795, 0.4792], ["O", "2i", 0.2862, 0.0113, 0.2588], ["O", "2i", 0.3312, 0.5233, 0.9155], ["O", "2i", 0.3502, 0.7613, 0.4839], ["O", "2i", 0.4459, 0.3688, 0.2825], ["O", "2i", 0.4703, 0.253, 0.7673]], "relaxed_in": "r²SCAN+U (U = 2.7 eV on Mo)", "starting_structure": "a calculated one from the Materials Project"}, "ground_state": {"method": "r²SCAN+U", "program": "dft", "energy_above_hull_meV_per_atom": 65}, "notes_on_the_results": {"notes": ["By their coarse meshes of k-points, the list's energies can be several meV off.", "Spins are opposed in all of the Mo1–Mo1 pairs at 4.21 Å. The spins form alternating (0 1 −1) layers, 3.5 Å apart.", "This is the lowest state found from 17 collinear starts. The list's distances and energies, per magnetic atom, are from rougher runs with fewer k-points, on the structure relaxed from parallel spins. With the full k-points, and relaxed only where that promised a gain, this state lies 7.3 meV per magnetic atom below parallel spins. Relaxing this order promised next to no gain, so its structure is the one to which the parallel start relaxed. The list leaves out further states, from −5.9 up. The atoms that count as magnetic here are 1/3 of the Mo.", "The electrons with a U may settle in several states, and this is the lowest that a search found in this cell."]}}